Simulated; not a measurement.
{"formula": "Ca2Ag3RuO6", "space_group": "C2/m", "property": "infrared spectrum", "method": {"name": "r²SCAN, from the harmonic vibrations at Γ and the Born charges, with those charges from Berry phases, and with the electronic permittivity in HSE06", "program": "dft", "known_error": "In our tests of r²SCAN on 200 measured infrared and Raman lines of 41 crystals, half of the frequencies were within 1.6% and nine in ten within 7%, soft ones worst, but no intensity was compared with a measurement; none of those tests was on a magnet."}, "notes": ["In our tests HSE06's electronic permittivity was 5% below the measured one in MnO, and 7 to 25% below PBEsol+U's in four oxides.", "By symmetry, the optical modes are 7Ag + 8Bg, seen in Raman spectra alone; and 7Au + 11Bu, seen in infrared spectra alone.", "Only a few kinds of bond are examined in naming a mode's motion, so it may also stretch others.", "The lines are at their harmonic, transverse frequencies. Stability away from Γ wasn't calculated. Intensities are areas, averaged over directions and for a mole of the formula as it's written. A relative one has the largest as 100, and is null where symmetry forbids the line. Brackets give the direction of the field that is absorbed. Only the main shares of the kinetic energy are given.", "The remaining notes are on the crystal's structure and ground state.", "r²SCAN can choose the wrong magnetic order, or give one to a crystal that really has none."], "caution": "The crystal's structure or ground state is in some doubt; see the notes after the results.", "structure": {"cell": {"a": 5.742, "b": 9.997, "c": 6.536, "beta": 107.53}, "sites": [["Ag", "2a", 0, 0, 0], ["Ag", "4g", 0, 0.3535, 0], ["Ca", "4h", 0, 0.1668, 0.5], ["Ru", "2d", 0, 0.5, 0.5], ["O", "4i", 0.1537, 0, 0.3288], ["O", "8j", 0.0845, 0.3562, 0.3295]], "relaxed_in": "r²SCAN", "starting_structure": "a calculated one from the Alexandria database"}, "values": {"infrared_active_lines": 18, "strongest_line_cm-1": 564, "its_intensity_km_per_mol": 3151, "total_intensity_km_per_mol": 9297, "highest_polar_longitudinal_frequency_cm-1": 690, "lines": [{"frequency_cm-1": 34, "symmetry": "Bg", "relative_intensity": null, "raman_active": true, "kinetic_energy": "Ag 80%"}, {"frequency_cm-1": 51, "symmetry": "Au (∥ b)", "relative_intensity": 0, "raman_active": false, "kinetic_energy": "Ag 100%"}, {"frequency_cm-1": 67, "symmetry": "Bu (⊥ b)", "relative_intensity": 0, "raman_active": false, "kinetic_energy": "Ag 97%"}, {"frequency_cm-1": 91, "symmetry": "Bg", "relative_intensity": null, "raman_active": true, "kinetic_energy": "Ca 61%, Ag 20%, O 19%"}, {"frequency_cm-1": 92, "symmetry": "Au (∥ b)", "relative_intensity": 0, "raman_active": false, "kinetic_energy": "Ag 46%, Ru 21%, Ca 19%"}, {"frequency_cm-1": 92, "symmetry": "Bu (⊥ b)", "relative_intensity": 0, "raman_active": false, "kinetic_energy": "Ag 48%, Ru 20%, Ca 18%"}, {"frequency_cm-1": 95, "symmetry": "Ag", "relative_intensity": null, "raman_active": true, "kinetic_energy": "Ag 100%"}, {"frequency_cm-1": 138, "symmetry": "Bg", "relative_intensity": null, "raman_active": true, "kinetic_energy": "Ag 83%"}, {"frequency_cm-1": 147, "symmetry": "Bu (⊥ b)", "relative_intensity": 0, "raman_active": false, "kinetic_energy": "Ag 83%"}, {"frequency_cm-1": 167, "symmetry": "Bu (⊥ b)", "relative_intensity": 0, "raman_active": false, "kinetic_energy": "Ca 67%, Ru 28%"}, {"frequency_cm-1": 276, "symmetry": "Au (∥ b)", "relative_intensity": 10, "raman_active": false, "kinetic_energy": "Ca 62%, Ru 30%"}, {"frequency_cm-1": 280, "symmetry": "Bu (⊥ b)", "relative_intensity": 4, "raman_active": false, "kinetic_energy": "Ru 36%, Ca 32%, Ag 21%"}, {"frequency_cm-1": 283, "symmetry": "Ag", "relative_intensity": null, "raman_active": true, "kinetic_energy": "Ca 84%, O 16%"}, {"frequency_cm-1": 284, "symmetry": "Bu (⊥ b)", "relative_intensity": 6, "raman_active": false, "kinetic_energy": "Ca 39%, Ru 35%, Ag 19%"}, {"frequency_cm-1": 285, "symmetry": "Bg", "relative_intensity": null, "raman_active": true, "kinetic_energy": "Ca 79%, O 20%"}, {"frequency_cm-1": 294, "symmetry": "Bg", "relative_intensity": null, "raman_active": true, "kinetic_energy": "O 76%, Ca 24%"}, {"frequency_cm-1": 316, "symmetry": "Ag", "relative_intensity": null, "raman_active": true, "kinetic_energy": "O 91%"}, {"frequency_cm-1": 345, "symmetry": "Bg", "relative_intensity": null, "raman_active": true, "kinetic_energy": "O 79%"}, {"frequency_cm-1": 363, "symmetry": "Au (∥ b)", "relative_intensity": 6, "raman_active": false, "kinetic_energy": "O 93%"}, {"frequency_cm-1": 371, "symmetry": "Bu (⊥ b)", "relative_intensity": 25, "raman_active": false, "kinetic_energy": "O 82%"}, {"frequency_cm-1": 377, "symmetry": "Au (∥ b)", "relative_intensity": 7, "raman_active": false, "kinetic_energy": "O 95%"}, {"frequency_cm-1": 408, "symmetry": "Au (∥ b)", "relative_intensity": 53, "raman_active": false, "kinetic_energy": "O 77%, Ru 21%"}, {"frequency_cm-1": 408, "symmetry": "Bu (⊥ b)", "relative_intensity": 49, "raman_active": false, "kinetic_energy": "O 74%, Ru 20%", "motion": "stretches Ru–O"}, {"frequency_cm-1": 417, "symmetry": "Ag", "relative_intensity": null, "raman_active": true, "kinetic_energy": "O 94%"}, {"frequency_cm-1": 421, "symmetry": "Bu (⊥ b)", "relative_intensity": 4, "raman_active": false, "kinetic_energy": "O 93%"}, {"frequency_cm-1": 422, "symmetry": "Bg", "relative_intensity": null, "raman_active": true, "kinetic_energy": "O 94%"}, {"frequency_cm-1": 506, "symmetry": "Ag", "relative_intensity": null, "raman_active": true, "kinetic_energy": "O 100%"}, {"frequency_cm-1": 539, "symmetry": "Ag", "relative_intensity": null, "raman_active": true, "kinetic_energy": "O 99%", "motion": "stretches Ag–O and Ru–O"}, {"frequency_cm-1": 547, "symmetry": "Au (∥ b)", "relative_intensity": 14, "raman_active": false, "kinetic_energy": "O 96%", "motion": "stretches Ag–O and Ru–O"}, {"frequency_cm-1": 564, "symmetry": "Bu (⊥ b)", "relative_intensity": 100, "raman_active": false, "kinetic_energy": "O 83%", "motion": "stretches Ag–O and Ru–O"}, {"frequency_cm-1": 568, "symmetry": "Bg", "relative_intensity": null, "raman_active": true, "kinetic_energy": "O 92%", "motion": "stretches Ag–O"}, {"frequency_cm-1": 581, "symmetry": "Bu (⊥ b)", "relative_intensity": 18, "raman_active": false, "kinetic_energy": "O 92%", "motion": "stretches Ag–O and Ru–O"}, {"frequency_cm-1": 655, "symmetry": "Ag", "relative_intensity": null, "raman_active": true, "kinetic_energy": "O 100%", "motion": "stretches Ru–O and Ag–O"}]}, "ground_state": {"method": "r²SCAN", "program": "dft", "energy_above_hull_meV_per_atom": 0, "magnetic_order": "antiferromagnetic"}, "notes_on_the_results": {"notes": ["The Born charges, as means over directions and each element's atoms, are 0.96 for Ag, 2.43 for Ca, 6.13 for Ru and −2.31 for O. A line's dipole needn't follow from the mean Born charges, since their principal values run from 0.32 to 2.00 for Ag, from 1.54 to 2.91 for Ca and from −3.90 to −1.34 for O.", "The remaining notes are on the crystal's structure and ground state.", "Without a U, the gap in r²SCAN of a compound with moments on an open d shell can be several times too narrow.", "The ground state leaves out spin–orbit coupling, which is strong on Ru, and can change or remove the moments, and with them the order and any gap."]}, "run_times": {"this_property": ["r²SCAN finite-difference Γ-point phonons with their ground state (24 atoms, 75 k-points, spin-polarised): 15 min on 16 vCPUs (AMD EPYC).", "r²SCAN single point with Berry-phase polarisation, 21 runs (24 atoms, 147 k-points, spin-polarised): 32 s to 3.2 min each on 16 vCPUs, summing to 34 min.", "HSE06 single point (24 atoms, 30 k-points, spin-polarised): 57 s on 16 vCPUs (AMD EPYC).", "HSE06 DFPT permittivity and Born charges with their ground state (24 atoms, 30 k-points, further k-points of its own for the field's response, spin-polarised): 25 min on 32 vCPUs (Intel Xeon).", "Together these used 27 vCPU-hours."]}}